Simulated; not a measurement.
{"fragment": "TiI4", "formula": "TiI4", "face": "C49-TiSi₂(021)", "about": "Part of a network of reactions for the thermal atomic layer deposition of TiSi2 on itself. The slab was cut from the crystal at rev-vdW-DF2's lattice (a = 3.537, b = 13.585, c = 3.572 Å), and is 8.6 Å thick, with its lowest 56% of atoms held and Si outermost. In rev-vdW-DF2 it had the lowest surface energy, by only 0.1%, of 34 endings of 9 low-index faces that aren't polar, each in its smallest cell, at chemical potentials midway between those of the film's equilibria with its two neighbouring solids. In rev-vdW-DF2's tests of this slab with Cl, CO and an adatom, a finer k-mesh than the energies' moved an energy of adsorption by up to 0.010 eV (0.7%), a wider cell (where the site was the same) by 0.01 eV (0.8%), and more held layers by 0.04 eV (3.3%), where the percentages are of those energies' mean size. By rev-vdW-DF2's static energies this ending would take up more Si even at the film's Si-poor limit, so a lone fragment here binds to a face that would probably be partly covered. The solid TiSi2 of a cycle's reactions is the usual form, against which this one's static energy is -0.015 eV an atom in rev-vdW-DF2. The film is taken to be this form of the crystal, though it may grow in another, or be amorphous.", "method": "Plane-wave PAW DFT. rev-vdW-DF2 made the structures and vibrations, from starts that learned potentials proposed, and r²SCAN+rVV10, optB88-vdW and RPBE are single points on those structures. optB88-vdW is close kin to rev-vdW-DF2, so their agreement shows little, and RPBE has no dispersion, so it binds large fragments too weakly. A star marks what is adsorbed. Each fragment is alone in its cell on a clean face, where a film that grows is crowded and rough. Energies are electronic, with no zero-point energy unless they say so. The slab is Ti30Si60, with its lowest 50 atoms held, in a cell of 1.36 nm² by 25 Å, with a dipole correction. Its k-mesh is 2×2 shifted for structures and 3×3 for energies, which are extrapolated from a Gaussian smearing of 0.2 eV. Each energy had a search for lower electronic states. rev-vdW-DF2's also tested for a magnet, and the other methods have spin only where it found one. Free molecules and solids were relaxed in rev-vdW-DF2 too, in cells and meshes of their own, and each method has one cutoff for them and the slab. Atoms count as bonded within 1.22 times the sum of their covalent radii plus 0.1 Å, and hollows of different stacking aren't told apart. Wavenumbers are with the slab held still, so by the reduced mass the stretch of a bond to one of its atoms is too low, by up to about half where that atom is much the lighter.", "search": "The learned potential PET-MAD relaxed 112 starts, which were made by bringing the free molecule down onto the face, and as that could put its centre on the slab, 72 more that were docked. It then tried 96 changes to the lowest. Another learned potential relaxed 144 more starts. DFT relaxed 5 of the proposed structures.", "known_errors": ["Against 9 binding energies of H, O and small molecules on Ru, Rh and Ir, derived from measurements, the mean absolute error was 0.33 eV (29% of the mean size) in rev-vdW-DF2, 0.49 (43%) in r²SCAN+rVV10, 0.33 (29%) in optB88-vdW and 0.29 (25%) in RPBE. In rev-vdW-DF2, all of them were too strong. RPBE's error is mostly that of NH₃ and two alkanes, which it binds too weakly or not at all. In rev-vdW-DF2, 7 differences between them of over 0.2 eV (0.61 on average) were 25% off, and 100% had the right sign. So rev-vdW-DF2 missed our pass mark (0.2 eV and 25%, with differences under 50% off and 85% right in sign). Trends between faces are barely tested. No measured case had a halogen, a precursor or a large ligand, or was on Mo or a compound.", "In all 26 whole reactions that were checked against tabulated enthalpies (of metal halides, carbonyls and RuO₄), all four methods put the way from the gaseous precursor to the film too far uphill, by a mean 1.6 to 1.9 eV a molecule (47% to 57% of the mean size). Their spread doesn't show this error, and how it's shared among the steps is unknown.", "A random 75 early fragments were searched again, about three times as hard and from another seed. In rev-vdW-DF2 that found a state over 0.1 eV lower (3% of a mean formation energy) in 6 of them, by at most 0.8 eV. The larger ones among them had had about 50 to 65 starts on PET-MAD, where later ones have 112."], "first_starts_that_became_something_else_on_PET-MAD": {"TiI3* + I*": 34, "TiI2* + 2 I*": 3}, "adsorption_energy_eV": {"reaction": "TiI4(g) → TiI4*", "rev-vdW-DF2": -2.01, "r²SCAN+rVV10": -2.07, "optB88-vdW": -1.94, "RPBE": -0.15, "range": "1.92 eV, 124% of their mean size (0.13 eV without RPBE)", "signs": "agree"}, "formation_energy_eV": {"reaction": "Ti(solid) + 4 HI(g) → TiI4* + 2 H2(g)", "rev-vdW-DF2": -6.5, "r²SCAN+rVV10": -6.84, "optB88-vdW": -6.68, "RPBE": -4.52, "range": "2.32 eV, 38% of their mean size (0.34 eV without RPBE)", "signs": "agree"}, "desorption": {"about": "Whole, by detailed balance with an ideal gas, assuming that every collision sticks with no barrier, on 15 sites a nm². It may react sooner. The adsorbate's atoms vibrate harmonically on a rigid slab, with imaginary modes and those under 50 cm⁻¹ raised to that, which understates the entropy of what is loosely bound.", "°C": [200, 300, 400], "rev-vdW-DF2_zero_point_change_on_adsorbing_eV": 0.01, "free_energy_of_adsorption_at_10_Pa_eV": {"rev-vdW-DF2": [-0.57, -0.29, 0.0], "r²SCAN+rVV10": [-0.63, -0.35, -0.07], "optB88-vdW": [-0.5, -0.22, 0.07]}, "log10_rate_constant_per_s": {"rev-vdW-DF2": [-2.6, 1.0, 3.4], "r²SCAN+rVV10": [-3.2, 0.4, 3.0], "optB88-vdW": [-1.8, 1.6, 3.9], "range": [1.4, 1.2, 0.9]}, "unbound_at_this_structure_or_too_weakly_bound_for_a_rate_in": ["RPBE"]}, "in_rev-vdW-DF2": {"bonded": "Ti to 2 Si and 1 Ti; I to 1 Si and 2 Ti (×2); I to 1 Si (×2)", "bonds_to_the_slab_Å": {"Ti1–Si(s)": [2.48, 2.55], "Ti1–Ti(s)": [3.33], "I2–Ti(s)": [2.92, 2.95], "I2–Si(s)": [3.1], "I3–Si(s)": [2.73], "I4–Ti(s)": [2.92, 2.93], "I4–Si(s)": [3.13], "I5–Si(s)": [3.1]}, "own_bonds_Å": {"Ti1–I2": 2.83, "Ti1–I3": 2.86, "Ti1–I4": 2.84, "Ti1–I5": 2.72}, "bader_charge_e": -0.54, "bader_charges_e": {"Ti1": 1.3, "I2": -0.48, "I3": -0.41, "I4": -0.5, "I5": -0.45}, "work_function_eV": {"clean": 4.95, "with_it": 4.96}, "d_band_centre_of_the_bonded_atoms_when_clean_eV": 1.01, "largest_move_of_a_slab_atom_Å": 1.38, "wavenumbers_cm-1": "15 26 37 63 70 74 80 87 93 96 103 115 217 236 243", "poses_and_their_eV_above_it_on_the_structures_mesh": [["Ti to 2 Si and 1 Ti; I to 1 Si and 2 Ti (×2); I to 1 Si (×2)", 0.0], ["Ti to 2 Si and 2 Ti; I to 1 Si and 2 Ti; I to 1 Si and 1 Ti; I to 1 Si", 0.01], ["Ti to 2 Si and 2 Ti; I to 1 Si and 1 Ti; I to 2 Si and 1 Ti", 0.03], ["Ti to 2 Si and 1 Ti; I to 1 Si (×2); I to 1 Si and 2 Ti", 0.16]], "structure_Å": "Ti1 0.00 0.00 1.75; I2 -2.77 -0.44 1.35; I3 2.49 -0.32 3.13; I4 0.04 -2.81 1.33; I5 -0.50 2.11 3.38; Ti(s) 0.90 0.93 -1.32; Si(s) -0.90 1.82 0.32; Si(s) 2.10 -0.62 0.44; Ti(s) -1.38 -1.64 -0.96; Ti(s) -4.01 0.72 -1.02; Ti(s) 1.34 -3.93 -1.03"}, "notes_on_the_results": {"doubts": ["It moves an atom of the slab by 1.38 Å, so it doesn't simply lie on the face as that was cut."]}, "run_times": ["a search for a fragment's poses with the learned potential PET-MAD (95 atoms): 1,174 s on 16 vCPUs (AMD EPYC).", "relaxations with a learned potential, and not DFT (95 atoms): 33 s on one shared H100.", "rev-vdW-DF2 relaxation of a slab, 6 runs (90 to 95 atoms): 52 to 416 s each on 16 vCPUs (AMD EPYC, Intel Xeon).", "rev-vdW-DF2 single point on a slab, with a search for lower electronic states, 4 runs (90 to 95 atoms): 31 to 457 s each on 16 vCPUs (AMD EPYC, Intel Xeon).", "r²SCAN+rVV10 single point on a slab, with a search for lower electronic states, 2 runs (90 to 95 atoms): 119 to 429 s each on 16 vCPUs (AMD EPYC, Intel Xeon).", "optB88-vdW single point on a slab, with a search for lower electronic states, 2 runs (90 to 95 atoms): 33 to 124 s each on 16 vCPUs (AMD EPYC, Intel Xeon).", "RPBE single point on a slab, with a search for lower electronic states, 2 runs (90 to 95 atoms): 40 to 44 s each on 16 vCPUs (AMD EPYC).", "rev-vdW-DF2 force constants of an adsorbate by finite differences in the DFT code (95 atoms): 438 s on 16 vCPUs (AMD EPYC)."]}